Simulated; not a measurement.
{"formula": "BaAg2Ge2", "space_group": "I4/mmm", "property": "surface energy and work function", "of": {"face": "(0 0 1)", "termination": "half a plane of Ag, with Ge at 1.43 Å beneath it as cut"}, "method": {"name": "r²SCAN on a slab", "program": "dft", "known_error": "In our r²SCAN tests, work functions were 0.2 eV too low on average and up to 0.7 (37 faces of 16 crystals), and five elements' mean surface energies within 21% of measurement; compounds' are untested."}, "notes": ["The surface stress is rough: in our test on one face of a metal, it went from 0.8 to 1.9 N/m with the mesh and the thickness.", "The cut leaves half of one plane on each side, and a face that ends in a whole plane can have very different values.", "The cut breaks 18.7 Ag–Ge (2.72 Å), 18.7 Ba–Ag (3.54 Å) and 9.3 Ag–Ag (3.27 Å) bonds per nm², for the two new faces together.", "The slab is bare and stoichiometric. A learned potential (PET-OMat) chose its cut and starting positions, from which r²SCAN relaxed it. A reconstruction may have been missed, and no other thickness was tried."], "structure": {"cell": {"a": 4.63, "c": 10.726}, "sites": [["Ba", "2a", 0, 0, 0], ["Ag", "4d", 0, 0.5, 0.25], ["Ge", "4e", 0, 0, 0.3831]], "relaxed_in": "r²SCAN", "starting_structure": "a measured one from the Crystallography Open Database", "slab": {"atoms": 30, "thickness_A": 16.1, "surface_cell": {"a": 4.63, "b": 9.26, "gamma": 90.0}}}, "values": {"surface_energy_J_per_m2": 0.94, "work_function_eV": 4.01, "tensile_surface_stress_averaged_over_directions_N_per_m": -0.8, "outer_atoms_move_out_from_slab_middle_A": {"Ag": {"least": -0.43, "greatest": -0.31}}}, "ground_state": {"method": "r²SCAN", "program": "dft", "energy_above_hull_meV_per_atom": 17, "magnetic_order": "none"}, "notes_on_the_results": {"notes": ["Another cut of this face gives 1.02 J/m², as the mean of its two sides.", "Another cut of this face gives 1.01 J/m²."]}, "run_times": {"this_property": ["The learned potential PET-OMat, first guess at the structure, which DFT may not use (5 atoms): 9 s on 4 vCPUs (AMD EPYC).", "The learned potential PET-OMat, screening and relaxations of candidate slabs, 3 runs (at most 112 atoms): from 41 s (1 face) to 4.1 min (12 faces) on 16 vCPUs, summing to 5.7 min.", "r²SCAN relaxation in a fixed cell, 6 runs (cell with vacuum): from 53 s (20 atoms, 64 k-points, 4 steps) to 89 s (30 atoms, 32 k-points, 5 steps) on 16 vCPUs (AMD EPYC), summing to 6.4 min.", "r²SCAN single point, 9 runs: from 38 s (10 atoms, 864 k-points) to 1.8 min (40 atoms, 54 k-points, cell with vacuum) on 16 vCPUs (AMD EPYC), summing to 9.4 min.", "r²SCAN single point, 2 runs (5 atoms): 52 s (2,304 k-points) and 94 s (1,944 k-points) on 4 vCPUs (AMD EPYC).", "Together these used 5.9 vCPU-hours.", "These runs were for 6 cuts of its faces together."]}}